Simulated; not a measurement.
{"formula": "CdZn7Se8", "space_group": "F-43m", "property": "point defect", "of": {"defect": "interstitial Se"}, "method": {"name": "HSE06 supercell at one k-point, with the atoms held where r²SCAN left them after a search in PBEsol, and corrected for its size", "program": "VASP 6.6.1, with our DFT code for the band gap and the permittivities, and pydefect 0.10.1 for the correction", "known_error": "This sort of defect wasn't checked systematically, but donors' levels deeper than 0.1 eV were 0.3 eV from measured ones on average, and anion vacancies' 0.5 eV."}, "notes": ["Each charge's spin was chosen in PBEsol, at a k-point that splits degenerate levels, so a higher one may be the true one. Only its likeliest places were calculated, so a lower one may have been missed. Only the nearest neighbours are listed, so longer bonds may be left out.", "The remaining notes are on the crystal's structure and ground state.", "The gap in r²SCAN is typically 20 to 30% too narrow, by our tests."], "structure": {"cell": {"a": 11.452}, "sites": [["Cd", "4a", 0, 0, 0], ["Zn", "4b", 0.5, 0.5, 0.5], ["Zn", "24g", 0.0007, 0.25, 0.25], ["Se", "16e", 0.3749, 0.3749, 0.3749], ["Se", "16e", 0.8692, 0.8692, 0.8692]], "relaxed_in": "r²SCAN", "starting_structure": "an ordered model of a disordered alloy, made by putting other elements into a structure from the Materials Project or the Crystallography Open Database and relaxing it with the learned potential PET-OMat"}, "values": {"host_band_gap_eV": 2.21, "stable_charges": [1, 0], "transition_levels": [{"charges": "+1/0", "above_valence_band_eV": 0.37, "below_conduction_band_eV": 1.85}]}, "ground_state": {"method": "r²SCAN", "program": "our DFT code", "energy_above_hull_meV_per_atom": 12, "magnetic_order": "none"}, "notes_on_the_results": {"notes": ["Charges from +2 to −2 were calculated, in a supercell of 64 atoms whose images lie 11.5 Å apart. There, at one mean-value k-point, away from Γ, VASP relaxed 16 defect structures with PBEsol, and then, with r²SCAN, the best at each charge that the defect held. A relaxation stops, often at its first step in the second functional, once it is predicted to gain under 4 meV more in the first or 8 meV in the second, and that gain is counted. One that runs out of steps may have up to 50 meV left. The size correction (after Kumagai and Oba) uses a static permittivity of 9.6.", "VASP then ran HSE06 on three of the defect's structures and on the perfect cell, with the atoms held. Those are the states that were stable in r²SCAN or might become so, and the hybrid hasn't tested any other charge. The valence-band top is the perfect cell's highest level, moved by r²SCAN's step from its k-point to the true top, and the gap of 2.2 eV is HSE06's by our DFT code.", "As the Fermi level rises through the gap, the defect's charge goes from +1 to 0. (+1/0) lies 0.37 eV above the valence-band top and 1.85 eV below the conduction-band bottom. No negative state was found to be stable in the gap.", "Counting from the valence-band top, the study from r²SCAN's energies, in the same gap, has (+1/0) at 0.41 eV.", "At a charge of 0, it has 1 Se at 2.34 Å and 2 Zn at 2.37 to 2.49 Å, and one Se atom has moved 1.3 Å away from it. At a charge of +1, with one unpaired electron and 70% of the atoms' spin on two Se, it has 1 Se at 2.30 Å and 2 Zn at 2.40 to 2.72 Å, and one Se atom has moved 1.0 Å away from it."]}, "run_times": {"this_property": ["Our DFT code, r²SCAN single point (16 atoms, 3×3×3 k-mesh): 6 s on 4 vCPUs (AMD EPYC).", "Our DFT code, HSE06 single point (16 atoms, 3×3×3 k-mesh): 28 s on 16 vCPUs (AMD EPYC).", "Our DFT code, r²SCAN single point with band energies (16 atoms, 4×4×4 k-mesh, bands at 4 k-points): 8 s on 4 vCPUs (AMD EPYC).", "Our DFT code, r²SCAN DFPT Γ-point phonons, permittivity and Born charges with their ground state (16 atoms, 4×4×4 k-mesh, 4×4×4 k-mesh for the density and further k-points of its own for the field's response): 78 s on 16 vCPUs (AMD EPYC).", "pydefect, finite-size charge corrections, 17 runs: 2 to 4 s each on 4 vCPUs, summing to 49 s.", "Its runs, timed or not, include those on the perfect crystal, and the semilocal search for the defect's structures."]}}